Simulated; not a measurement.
{"series": "Exchange of hydroxide, oxide or water for C₂H₄O₂, to give M(IV) with 2 × acetate, at a net charge of −1", "what_changes": "the element M", "about": "These values are gathered from the members' own records, and the series may have further members that aren't given here. A pair of members is compared in the methods that have both. The methods disagree on it if two put it in opposite orders, each by more than any stated margin, and it's otherwise too close to tell if one is within that margin. Signs are counted likewise. A percentage is null where the mean size is within the margin. Agreement between methods doesn't show that they're right.", "quantities": [{"quantity": "log₁₀ K of exchange, with 12 outer waters", "methods_and_checks": ["Single points in def2-TZVPD and SMD water, with any CCSD(T) in a local approximation (DLPNO) and near its basis limit, on B3LYP-D4's structures and vibrations of the lowest forms that a learned potential proposed, at 25 °C. Any CCSD(T) has ωB97M-V's outer waters. All methods share their arrangements, which scatter by about 6 kJ/mol a solute, so small differences between members may be chance. We found too few measured constants of this sort to check it. As a rough guide, this is the check of our binding constants. Against 553 binding constants that were measured, or follow from measured constants, ωB97M-V's values with 12 outer waters were 2.5 powers of ten off on average (50% of their mean size), with a mean error of +1.8."], "members": [{"member": "Si", "note": "[Si(C₂H₃O₂)(OH)₄]⁻ + C₂H₄O₂ ⇌ [Si(C₂H₃O₂)₂(OH)₃]⁻ + H₂O.", "ωB97M-V": 1.9, "PBE0-D3(BJ)": 1.5, "r²SCAN-D4": 1.3, "CCSD(T)": 2.0}, {"member": "Ge", "note": "[Ge(C₂H₃O₂)(OH)₄]⁻ + C₂H₄O₂ ⇌ [Ge(C₂H₃O₂)₂(OH)₃]⁻ + H₂O.", "ωB97M-V": 1.0, "PBE0-D3(BJ)": 0.1, "r²SCAN-D4": 0.1, "CCSD(T)": 0.9}], "agreement": {"margin": 0.5, "all methods": {"on_each_member's_sign": {"agree": 1, "disagree": 0, "too_close_to_tell": 1}, "on_each_pair's_order": {"agree": 1, "disagree": 0}}, "PBE0-D3(BJ) against ωB97M-V": {"on_each_member's_sign": {"agree": 1, "disagree": 0, "too_close_to_tell": 1}, "on_each_pair's_order": {"agree": 1, "disagree": 0}, "mean_difference": -0.65, "mean_absolute_difference_as_percent_of_the_mean_size": 44.8, "mean_absolute_difference_in_changes_between_members_as_percent_of_their_mean_size": 55.6}, "r²SCAN-D4 against ωB97M-V": {"on_each_member's_sign": {"agree": 1, "disagree": 0, "too_close_to_tell": 1}, "on_each_pair's_order": {"agree": 1, "disagree": 0}, "mean_difference": -0.75, "mean_absolute_difference_as_percent_of_the_mean_size": 51.7, "mean_absolute_difference_in_changes_between_members_as_percent_of_their_mean_size": 33.3}, "CCSD(T) against ωB97M-V": {"on_each_member's_sign": {"agree": 2, "disagree": 0}, "on_each_pair's_order": {"agree": 1, "disagree": 0}, "mean_difference": 0.0, "mean_absolute_difference_as_percent_of_the_mean_size": 6.9, "mean_absolute_difference_in_changes_between_members_as_percent_of_their_mean_size": 22.2}}}, {"quantity": "log₁₀ K of exchange, with no outer waters", "methods_and_checks": ["Single points in def2-TZVPD and SMD water, with any CCSD(T) in a local approximation (DLPNO) and near its basis limit, on B3LYP-D4's structures and vibrations of the lowest forms that a learned potential proposed, at 25 °C. Each species' form was chosen by ωB97M-V, allowing for outer waters, and so needn't be its lowest without them, or in another method. We found too few measured constants of this sort to check it. As a rough guide, this is the check of our binding constants. Against 553 binding constants that were measured, or follow from measured constants, ωB97M-V's values with no outer waters were 9.3 powers of ten off on average (185% of their mean size), with a mean error of +9.3."], "members": [{"member": "Si", "note": "[Si(C₂H₃O₂)(OH)₄]⁻ + C₂H₄O₂ ⇌ [Si(C₂H₃O₂)₂(OH)₃]⁻ + H₂O.", "ωB97M-V": 1.0, "PBE0-D3(BJ)": 1.5, "r²SCAN-D4": 1.4, "LC-ωPBE-D3(BJ)": 1.3, "CCSD(T)": 1.2}, {"member": "Ge", "note": "[Ge(C₂H₃O₂)(OH)₄]⁻ + C₂H₄O₂ ⇌ [Ge(C₂H₃O₂)₂(OH)₃]⁻ + H₂O.", "ωB97M-V": -0.3, "PBE0-D3(BJ)": -0.6, "r²SCAN-D4": -0.4, "LC-ωPBE-D3(BJ)": -0.4, "CCSD(T)": -0.4}], "agreement": {"margin": 0.5, "all methods": {"on_each_member's_sign": {"agree": 1, "disagree": 0, "too_close_to_tell": 1}, "on_each_pair's_order": {"agree": 1, "disagree": 0}}, "PBE0-D3(BJ) against ωB97M-V": {"on_each_member's_sign": {"agree": 1, "disagree": 0, "too_close_to_tell": 1}, "on_each_pair's_order": {"agree": 1, "disagree": 0}, "mean_difference": 0.1, "mean_absolute_difference_as_percent_of_the_mean_size": 61.5, "mean_absolute_difference_in_changes_between_members_as_percent_of_their_mean_size": 61.5}, "r²SCAN-D4 against ωB97M-V": {"on_each_member's_sign": {"agree": 1, "disagree": 0, "too_close_to_tell": 1}, "on_each_pair's_order": {"agree": 1, "disagree": 0}, "mean_difference": 0.15, "mean_absolute_difference_as_percent_of_the_mean_size": 38.5, "mean_absolute_difference_in_changes_between_members_as_percent_of_their_mean_size": 38.5}, "LC-ωPBE-D3(BJ) against ωB97M-V": {"on_each_member's_sign": {"agree": 1, "disagree": 0, "too_close_to_tell": 1}, "on_each_pair's_order": {"agree": 1, "disagree": 0}, "mean_difference": 0.1, "mean_absolute_difference_as_percent_of_the_mean_size": 30.8, "mean_absolute_difference_in_changes_between_members_as_percent_of_their_mean_size": 30.8}, "CCSD(T) against ωB97M-V": {"on_each_member's_sign": {"agree": 1, "disagree": 0, "too_close_to_tell": 1}, "on_each_pair's_order": {"agree": 1, "disagree": 0}, "mean_difference": 0.05, "mean_absolute_difference_as_percent_of_the_mean_size": 23.1, "mean_absolute_difference_in_changes_between_members_as_percent_of_their_mean_size": 23.1}}}, {"quantity": "the product's shortest bond from the centre to that ligand, in Å", "methods_and_checks": ["B3LYP-D4 in C-PCM water, with no outer waters. Each species' form was chosen by ωB97M-V, allowing for outer waters, and so needn't be its lowest without them, or in another method."], "members": [{"member": "Si", "note": "In [Si(C₂H₃O₂)₂(OH)₃]⁻.", "B3LYP-D4": 1.841}, {"member": "Ge", "note": "In [Ge(C₂H₃O₂)₂(OH)₃]⁻.", "B3LYP-D4": 1.918}]}]}